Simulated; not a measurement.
{"formula": "CuZn2InSe4", "space_group": "I-42m", "property": "lattice thermal conductivity", "of": {"temperature_K": 300}, "method": {"name": "the phonons' Boltzmann equation with three-phonon, four-phonon and isotope scattering, and wave-like tunnelling between branches, on forces from r²SCAN", "program": "The DFT code, phono3py 4.13 and FourPhonon 1.3, with our own scripts for the force constants", "known_error": "In our test of r²SCAN near 300 K on 44 crystals that are bonded in three dimensions, it lay typically 13% above single crystals' measured values and 50% above polycrystals', and one in ten was off by a factor of 2."}, "notes": ["The crystal is taken as perfectly ordered, and any mixing of its elements on one kind of site, as in a solid solution, would usually lower the conductivity, and greatly if their masses differ widely.", "The conductivity is a mean over directions, for the perfect lattice as it is at 0 K, whether or not that survives to this temperature.", "The force constants were fitted to the forces in 140 randomly displaced supercells, with Born charges found by perturbation theory with r²SCAN.", "The strongest bonds set the cubic forces' share, which says little of a loosely held atom.", "The carriers' medians are weighted by the heat that each mode carries, and that of the free path needn't be the product of the other two. These medians follow whichever modes still carry the heat, so more scattering can raise them.", "Branches are counted from the lowest at each wavevector.", "The phonons' mesh has 1,210 wavevectors, and a listed mode's share of the heat is that of all its equivalent wavevectors together. The modes nearest Γ also stand for the longer waves that the mesh misses, so their shares, and those of the lowest frequencies, depend on the mesh.", "Tunnelling between branches is in the conductivity, and is left out of the shares of the heat and of the medians.", "The grains' walls are taken to scatter every phonon. The values by axis within one grain have the bulk crystal's tunnelling.", "Wavevectors q are in the reciprocal axes of the conventional cell.", "The remaining notes are on the crystal's structure and ground state.", "r²SCAN puts Cu's and Ag's filled d levels too high, so such a compound's gap is typically 0.6 to 1.1 eV too narrow, and can close."], "structure": {"cell": {"a": 5.735, "c": 11.497}, "sites": [["Cu", "2a", 0, 0, 0], ["Zn", "4d", 0, 0.5, 0.25], ["In", "2b", 0, 0, 0.5], ["Se", "8i", 0.2356, 0.2356, 0.1284]], "relaxed_in": "r²SCAN", "starting_structure": "a calculated one from the Materials Project"}, "values": {"conductivity_W_per_m_K": 8.2, "isotopically_pure_conductivity_W_per_m_K": 8.3, "conductivity_in_100_nm_grains_W_per_m_K": 3.8, "conductivity_by_axis_within_one_100_nm_grain_W_per_m_K": {"a": 3.9, "b": 3.9, "c": 3.6}, "frequency_below_which_heat_is_carried_in_100_nm_grains_cm-1": {"50%": 48, "90%": 97}, "percent_of_heat_by_the_lowest_three_branches_in_100_nm_grains": 65, "lattice_thermal_diffusivity_mm2_per_s": 4.9, "isochoric_heat_capacity_MJ_per_m3_K": 1.67, "heat_carriers": {"median_free_path_nm": 120, "median_speed_km_per_s": 2.2, "median_lifetime_ps": 54, "percent_of_heat_capacity_that_carries_half_the_heat": 0.79}, "frequency_below_which_heat_is_carried_cm-1": {"50%": 34, "90%": 80}, "percent_of_heat_by_frequency_cm-1": {"0 to 20": 16, "20 to 30": 24, "30 to 40": 19, "40 to 50": 16, "50 to 60": 8, "60 to 70": 4, "70 to 80": 4, "80 to 90": 3, "90 to 100": 2, "over 100": 4}, "percent_of_heat_by_branch": {"1": 34, "2": 25, "3": 24, "4": 1, "5": 1, "6": 2, "7 to 24": 13}, "modes_that_carry_the_most_heat": [{"branch": 3, "at": "q = (1/11, 0, 0)", "equivalent_wavevectors": 4, "frequency_cm-1": 21, "speed_km_per_s": 3.9, "lifetime_ps": 240, "percent_of_heat": 5.8}, {"branch": 3, "at": "q = (1/11, 0, 1/5)", "equivalent_wavevectors": 8, "frequency_cm-1": 34, "speed_km_per_s": 4.2, "lifetime_ps": 65, "percent_of_heat": 3.2}, {"branch": 1, "at": "q = (1/11, 0, 0)", "equivalent_wavevectors": 4, "frequency_cm-1": 12, "speed_km_per_s": 2.3, "lifetime_ps": 340, "percent_of_heat": 3.0}, {"branch": 1, "at": "q = (1/11, 0, 1/5)", "equivalent_wavevectors": 8, "frequency_cm-1": 13, "speed_km_per_s": 1.7, "lifetime_ps": 340, "percent_of_heat": 2.8}, {"branch": 3, "at": "q = (0, 0, 1/5)", "equivalent_wavevectors": 2, "frequency_cm-1": 23, "speed_km_per_s": 3.9, "lifetime_ps": 200, "percent_of_heat": 2.8}, {"branch": 2, "at": "q = (1/11, 0, 0)", "equivalent_wavevectors": 4, "frequency_cm-1": 13, "speed_km_per_s": 2.5, "lifetime_ps": 290, "percent_of_heat": 2.8}, {"branch": 3, "at": "q = (1/11, 1/11, 1/5)", "equivalent_wavevectors": 8, "frequency_cm-1": 43, "speed_km_per_s": 4.3, "lifetime_ps": 43, "percent_of_heat": 2.0}, {"branch": 3, "at": "q = (1/11, 1/11, 0)", "equivalent_wavevectors": 4, "frequency_cm-1": 32, "speed_km_per_s": 4.1, "lifetime_ps": 83, "percent_of_heat": 1.9}], "heat_capacity_weighted_anharmonic_linewidth_percent_of_frequency": 1.8, "cubic_forces_at_classical_thermal_displacements_percent_of_harmonic": 22, "four_phonon_percent_of_heat_carrying_phonons_scattering": 15, "tunnelling_percent_of_conductivity": 2}, "ground_state": {"method": "r²SCAN", "program": "dft", "energy_above_hull_meV_per_atom": 5, "magnetic_order": "none"}, "notes_on_the_results": {"notes": ["The conductivity is the same in every direction, to within 0.1%.", "The conductivity would be 18% higher without four-phonon scattering, and 1% lower in the relaxation-time approximation.", "Our own correction for the longest sound waves, which phono3py's mesh samples poorly, gives 13% of the conductivity.", "Tunnelling isn't calculated again for the mean values without four-phonon scattering, with one isotope of each element and in grains, but is held at 0.14 W/(m K).", "By the fitted force constants, the lowest optical mode at Γ is 65 cm⁻¹, moving the atoms mostly perpendicular to c, with 36% of its kinetic energy on Se, 31% on Zn, 21% on Cu and 12% on In; and the lowest mode of the waves that double the cell, at q = (1/2, 1/2, 0), is 46 cm⁻¹, with 42% of its kinetic energy on Se, 34% on In and 24% on Zn.", "A separate calculation of its harmonic spectrum, by frozen waves, found no imaginary mode at its own wavevectors."]}, "run_times": {"this_property": ["Drawing of randomly displaced supercells: 1 s on 4 vCPUs (AMD EPYC).", "r²SCAN single point, 80 runs: from 8 s (32 atoms, 12 k-points) to 36 s (24 atoms, 32 k-points) on 16 vCPUs, summing to 21 min.", "r²SCAN single point, 64 runs: from 16 s (24 atoms, 12 k-points) to 70 s (24 atoms, 18 k-points) on 4 vCPUs (AMD EPYC), summing to 32 min.", "r²SCAN DFPT permittivity and Born charges with their ground state (8 atoms, 200 k-points, further k-points of its own for the field's response): 38 s on 16 vCPUs (AMD EPYC).", "phono3py and FourPhonon, phonon Boltzmann transport with three-phonon scattering and randomly sampled four-phonon processes, after a fit of force constants to given forces (8 atoms, 1,210 three-phonon q-points): 2.3 min on 16 vCPUs (AMD EPYC).", "Together these used 8.5 vCPU-hours."]}}